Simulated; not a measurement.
{"formula": "C6H12Br2N4NiO2", "space_group": "P2_1/c", "property": "band gap and magnetic moments under pressure", "method": {"name": "r²SCAN+rVV10, from cells of slightly less and more volume with the shape and atoms relaxed, at 0 K", "program": "dft", "known_error": "In our tests of r²SCAN on nine mostly stiff crystals without moments, the gap's dE/d ln V was on average 1.0 eV from the measured one and its dE/dP 7 meV per GPa, though a soft crystal's error per GPa can be many times that, and those tests say nothing of a magnet's slopes."}, "notes": ["Its molecules, chains or layers are only weakly bound to one another, so the modulus, and any slope per GPa, is rough.", "The remaining notes are on the crystal's structure and ground state.", "Without a U, the gap in r²SCAN+rVV10 of a compound with moments on an open d shell can be several times too narrow.", "r²SCAN+rVV10 can choose the wrong magnetic order, or give one to a crystal that really has none."], "caution": "Some of these results are doubtful; see the notes after them.", "values": {"gap_slope_with_pressure_meV_per_GPa": 3.0, "gap_slope_with_log_volume_eV": -0.04, "least_direct_gap_slope_with_log_volume_eV": 0.03, "log_moment_slope_with_log_volume": 0.0, "hydrostatic_bulk_modulus_GPa": 14.9}, "structure": {"cell": {"a": 7.644, "b": 9.387, "c": 8.252, "beta": 95.86}, "sites": [["Ni", "2a", 0, 0, 0], ["C", "4e", 0.3277, 0.0179, 0.2463], ["C", "4e", 0.356, 0.1403, 0.0287], ["C", "4e", 0.4945, 0.0715, 0.2625], ["O", "4e", 0.0891, 0.0241, 0.7718], ["N", "4e", 0.2424, 0.0612, 0.0996], ["N", "4e", 0.4905, 0.6493, 0.3762], ["H", "4e", 0.0355, 0.0999, 0.702], ["H", "4e", 0.0775, 0.5621, 0.205], ["H", "4e", 0.2643, 0.5495, 0.8285], ["H", "4e", 0.3322, 0.1902, 0.9109], ["H", "4e", 0.3784, 0.6959, 0.4079], ["H", "4e", 0.3976, 0.5608, 0.1437], ["Br", "4e", 0.1013, 0.7364, 0.0111]], "relaxed_in": "r²SCAN+rVV10", "starting_structure": "a measured one from the Crystallography Open Database"}, "ground_state": {"method": "r²SCAN+rVV10", "program": "dft", "energy_above_hull_meV_per_atom": 145, "band_gap_eV": 2.55, "magnetic_order": "antiferromagnetic"}, "notes_on_the_results": {"notes": ["With 2% less and more volume (steps of 0.02 in ln V), and the shape and atoms relaxed, in the same magnetic order, the pressure changes by +0.32 and −0.27 GPa, which is a bulk modulus of 14.9 GPa. Each 1% of volume changes a by 0.38%, b by −0.02% and c by 0.64%, and the angles too.", "The r²SCAN+rVV10 gap changes by 0 meV when squeezed and by −2 meV when stretched, so dE/d ln V is −0.04 eV and dE/dP is 3.0 meV per GPa. The two sides differ, so that slope is rough.", "The least direct gap changes by −2 meV when squeezed and by −1 meV when stretched, so its dE/d ln V is 0.03 eV and its dE/dP is −2.2 meV per GPa. The two sides differ, so that slope is rough.", "The integral of the spin density's size, which is 0.08 μB per atom, changes by +0.01% when squeezed and by −0.01% when stretched, so d ln m/d ln V is 0.00.", "A slope of under 1 eV in the volume is within the method's error, so even its sign is unsure."]}, "run_times": {"this_property": ["r²SCAN+rVV10 relaxation in a fixed cell, 9 runs (54 atoms, 72 k-points, spin-polarised): from 90 s (2 steps) to 6.2 min (9 steps) on 16 vCPUs, summing to 31 min.", "r²SCAN+rVV10 single point with band energies, 3 runs (54 atoms, 72 k-points, spin-polarised): from 60 s (bands at 50 k-points) to 98 s (bands at 68 k-points) on 16 vCPUs (Intel Xeon), summing to 4.2 min.", "Together these used 9.5 vCPU-hours."]}}